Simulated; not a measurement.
{"formula": "CsTe3Se", "space_group": "P-1", "property": "orbital make-up of the electronic states", "method": {"name": "r²SCAN+rVV10, with Löwdin's projections of the states", "program": "our DFT code", "known_error": "In our tests on 61 crystals, our DFT code and VASP agreed within 0.05 eV on a centre and 1 point on a share nine times in ten, but another choice of orbitals often changes a share by 10 to 60% of itself, and typically moves a centre by 0.1 eV, or by 0.3 for an early metal's d and 0.7 for a metal's p."}, "notes": ["Our DFT code projects the states on free atoms' orbitals, made orthogonal by Löwdin's method, and our own script averages over energy, so counts and shares are approximate.", "A shell's centre is the mean energy of the middle 80% of its filled states, over all its element's atoms, and its marks are the means around their 10% and 90% points. Its count includes its share of the bonds, so a formally empty shell has one too.", "Energies are from the valence-band top, and states are counted down to −17 eV. A shell may have gaps between its marks, so its centre is a mean and needn't be a level. Weight in a distant band can pull a mark far out, and the centre too.", "The shares of the highest filled and the lowest empty state are means over any states that are degenerate with them. Those within 0.3 eV can differ, since a flatter band nearby can outweigh that state.", "The rest of the states lies in shells that aren't named, such as most elements' outer s, or in no orbital, as between the atoms. Most metals' empty p shells aren't projected on, so their neighbours' counts and shares take in part of that weight.", "The empty d shell of Cs isn't projected on, so the other atoms' shares take in part of that weight.", "These states are calculated without spin–orbit coupling, which would split Cs 5p, Se 4p and Te 5p.", "The remaining notes are on the crystal's structure and ground state.", "Without spin–orbit coupling, a narrow gap in r²SCAN+rVV10 of a compound of Sb, Te, Hg or Tl can be too wide as well as too narrow."], "caution": "The crystal's structure or ground state is in some doubt; see the notes after the results.", "structure": {"cell": {"a": 6.731, "b": 7.819, "c": 8.114, "alpha": 87.56, "beta": 74.74, "gamma": 71.65}, "sites": [["Cs", "2i", 0.1853, 0.2475, 0.2902], ["Te", "2i", 0.2275, 0.0945, 0.7911], ["Te", "2i", 0.2879, 0.5958, 0.97], ["Te", "2i", 0.3945, 0.3703, 0.6617], ["Se", "2i", 0.143, 0.7971, 0.2884]], "relaxed_in": "r²SCAN+rVV10", "starting_structure": "a calculated one from the Alexandria database"}, "values": {"filled_shells": {"Cs 5p": {"electrons_per_atom": 6.0, "centre_eV": -8.46, "lower_mark_eV": -8.5, "upper_mark_eV": -8.4}, "Te 5s": {"electrons_per_atom": 1.9, "centre_eV": -10.88, "lower_mark_eV": -13.1, "upper_mark_eV": -7.0}, "Te 5p": {"electrons_per_atom": 4.1, "centre_eV": -2.51, "lower_mark_eV": -5.8, "upper_mark_eV": -0.5}, "Se 4p": {"electrons_per_atom": 4.5, "centre_eV": -2.37, "lower_mark_eV": -5.5, "upper_mark_eV": -0.5}}, "shares_within_0.3_eV_of_the_valence_band_top_percent": {"Te 5p": 68, "Se 4p": 27, "Te 5s": 1, "the rest": 3}, "shares_within_0.3_eV_of_the_conduction_band_bottom_percent": {"Te 5p": 82, "Te 5s": 7, "Se 4p": 4, "the rest": 7}, "shares_of_the_highest_filled_state_percent": {"Te 5p": 63, "Se 4p": 33, "Te 5s": 1, "the rest": 3}, "shares_of_the_lowest_empty_state_percent": {"Te 5p": 83, "Te 5s": 8, "Se 4p": 4, "the rest": 6}}, "ground_state": {"method": "r²SCAN+rVV10", "program": "our DFT code", "energy_above_hull_meV_per_atom": 46, "magnetic_order": "none"}, "notes_on_the_results": {"notes": ["The highest energy at which Cs 5p holds most of the states is −8.21 eV, and the next band begins 3.40 eV above that.", "The remaining notes are on the crystal's structure and ground state.", "The crystal's relaxation moved far from the starting structure."]}, "run_times": {"this_property": ["Our DFT code, r²SCAN+rVV10 single point with density of states (10 atoms, 80 k-points, 504-point k-mesh for the density of states): 1.9 min on 16 vCPUs (Intel Xeon)."]}}